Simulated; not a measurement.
{"formula": "Zr7In3N2", "space_group": "Cmmm", "property": "plasma frequency and Fermi velocity", "method": {"name": "r²SCAN", "program": "The DFT code and BoltzTraP2 26.3.1", "known_error": "In our tests on 28 metals, its plasma frequencies missed the measured ones by 13% in the median and were mostly too high, most of all in the magnets Fe and FeSn, at 1.7 and 2.6 times the measured."}, "notes": ["BoltzTraP2 interpolated the bands from 7430 irreducible k-points. The sums over the Fermi surface are at 300 K, without spin–orbit coupling. The plasma frequency is Drude's, unscreened. All electrons are taken to have one mean free path λ, which isn't calculated. Correlations that make electrons heavier are left out."], "values": {"plasma_frequency_eV": 2.02, "rms_fermi_velocity_1e5_m_per_s": 2.46, "resistivity_times_mean_free_path_1e-16_ohm_m2": 32.8, "lowest_plasma_frequency_eV": 1.73, "highest_plasma_frequency_eV": 2.34, "resistivity_times_mean_free_path_along_best_axis_1e-16_ohm_m2": 26.2, "resistivity_times_mean_free_path_along_worst_axis_1e-16_ohm_m2": 38.6}, "structure": {"cell": {"a": 4.428, "b": 23.437, "c": 4.411}, "sites": [["Zr", "2a", 0, 0, 0], ["Zr", "4i", 0, 0.1994, 0], ["Zr", "4i", 0, 0.3997, 0], ["Zr", "4j", 0, 0.0987, 0.5], ["In", "2c", 0.5, 0, 0.5], ["In", "4j", 0, 0.3026, 0.5], ["N", "4i", 0, 0.1, 0]], "relaxed_in": "r²SCAN", "starting_structure": "a calculated one from the Alexandria database"}, "ground_state": {"method": "r²SCAN", "program": "dft", "energy_above_hull_meV_per_atom": 72, "magnetic_order": "none"}, "notes_on_the_results": {"notes": ["The plasma frequency is 2.34 eV along c, 1.95 along b and 1.73 along a, with a root mean square of 2.02. On their own k-mesh, these sums have 0.49 states per eV and atom at the Fermi level.", "The resistivity times λ is 26.2 × 10⁻¹⁶ Ω m² along c, 36.3 along a and 38.6 along b, with a harmonic mean of 32.8."]}, "run_times": {"this_property": ["r²SCAN single point with band energies, 16 runs (12 atoms, 243 k-points): from 8 s (bands at 75 k-points) to 63 s (bands at 1,486 k-points) on 16 vCPUs, summing to 10 min.", "BoltzTraP2, band interpolation and Boltzmann transport, 5 runs (12 atoms, 9 bands): from 3 s (75 irreducible k-points) to 45 s (2,827 irreducible k-points) on 4 vCPUs (Intel Xeon), summing to 61 s.", "BoltzTraP2, band interpolation and Boltzmann transport (12 atoms, 9 bands, 7,430 irreducible k-points): 3.1 min on 32 vCPUs (AMD EPYC).", "Together these used 4.5 vCPU-hours."]}}